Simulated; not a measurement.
{"formula": "CeCuPb", "space_group": "P6_3/mmc", "property": "surface energy and work function", "of": {"face": "(1 0 -1 2)", "termination": "CuPb, with 2 Ce at 0.48 Å beneath it as cut"}, "method": {"name": "r²SCAN on a slab", "program": "dft"}, "notes": ["The cut breaks 11.3 Ce–Cu (3.36 Å), 11.3 Ce–Pb (3.36 Å) and 3.8 Cu–Pb (2.67 Å) bonds per nm², for the two new faces together.", "The slab is bare and stoichiometric. A learned potential (PET-OMat) chose its cut and starting positions, from which r²SCAN relaxed it, with its middle held.", "The values leave out spin–orbit coupling.", "The remaining notes are on the crystal's structure and ground state.", "r²SCAN leaves the 4f electron of trivalent Ce at the Fermi level, which can make an insulator a metal. A partly filled 4f shell has several states in r²SCAN, and a calculation can end in one that is up to 0.1 eV per atom above the lowest.", "r²SCAN can give a metal moments that are too large, or that the real one lacks, and can choose the wrong order."], "caution": "Some of these results are doubtful; see the notes after them.", "structure": {"cell": {"a": 4.617, "c": 8.194}, "sites": [["Ce", "2a", 0, 0, 0], ["Cu", "2c", "1/3", "2/3", 0.25], ["Pb", "2d", "1/3", "2/3", 0.75]], "relaxed_in": "r²SCAN", "starting_structure": "a calculated one from the Open Quantum Materials Database", "slab": {"atoms": 24, "thickness_A": 11.4, "surface_cell": {"a": 4.62, "b": 11.45, "gamma": 90.0}}}, "values": {"surface_energy_J_per_m2": null, "work_function_eV": null}, "ground_state": {"method": "r²SCAN", "program": "dft", "energy_above_hull_meV_per_atom": 45, "magnetic_order": "antiferromagnetic", "kind_of_order_is_decided_in_this_method": false}, "notes_on_the_results": {"notes": ["The slab, or the cell that it's set against, may not have kept the crystal's state of spins and orbitals. So its figures are unreliable, and none is given as a value.", "The remaining notes are on the crystal's structure and ground state.", "The crystal lies 45 meV per atom above another structure of this formula, one from OQMD in space group F-43m.", "The magnetic order is undecided, since the lowest states are too close to rank with confidence.", "Spin–orbit coupling takes the ground state's density of states at the Fermi level from 0.13 to 0.15 per eV per atom."], "on_the_method": {"known_error": "None applies, since it gives no value."}}, "run_times": {"this_property": ["The learned potential PET-OMat, first guess at the structure, which DFT may not use (12 atoms): 10 s on 4 vCPUs (AMD EPYC).", "The learned potential PET-OMat, screening and relaxations of candidate slabs, 4 runs (at most 96 atoms): from 66 s (1 face) to 7.3 min (13 faces) on 16 vCPUs (AMD EPYC), summing to 11 min.", "r²SCAN relaxation in a fixed cell, with its SCF unconverged, 3 runs (24 atoms, spin-polarised, cell with vacuum): from 16 min (32 k-points) to 29 min (40 k-points) on 16 vCPUs, summing to 63 min.", "r²SCAN relaxation in a fixed cell, 3 runs (24 atoms, spin-polarised, cell with vacuum): from 75 min (32 k-points, 5 steps) to 1.9 h (40 k-points, 8 steps) on 32 vCPUs, summing to 5.0 h.", "r²SCAN single point, with its SCF unconverged, 3 runs (24 atoms, spin-polarised, cell with vacuum): from 35 min (60 k-points) to 46 min (84 k-points) on 16 vCPUs (Intel Xeon), summing to 2.1 h.", "r²SCAN single point, 3 runs (24 atoms, spin-polarised, cell with vacuum): from 40 min to 2.3 h (both of those: 84 k-points) on 32 vCPUs (Intel Xeon), summing to 4.0 h.", "r²SCAN single point, 3 runs (12 atoms, spin-polarised): from 3.6 min (720 k-points) to 4.4 min (756 k-points) on 16 vCPUs, summing to 12 min.", "Together these used 344 vCPU-hours.", "These runs were for 3 cuts of its faces together."]}}